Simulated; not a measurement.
{"title": "HCl breaking the Si–N back bond of (*N)₂SiF₂, on amorphous Si₃N₄ with 4.3 F and 4.3 NH per nm² (after 1 HF), at site 1", "sort": "cleavage of a back bond", "process": "chemical etching, by neutral molecules or atoms in a vacuum, with no ions, light or solvent", "equation": "(*N)₂SiF₂ + HCl(g) → (*N)SiClF₂ + *NH", "notation": "A star marks an atom that is bound to the rest of the solid, a dot a dangling bond, and (g) one molecule or atom in the gas.", "surface": "amorphous Si₃N₄ with 4.3 F and 4.3 NH per nm². The surface had already been through (*N)₃SiF + HF(g) → (*N)₂SiF₂ + *NH. Each earlier step gave the lowest such product that a search found, whatever its barrier. The values are those of this slab's site 1 alone, and a glass's other sites can differ widely, even with the same formula.", "molecules": ["HCl, hydrogen chloride"], "series": [{"series": "A molecule breaks one of a surface atom's bonds (the proton's relay: none; the surface: amorphous Si₃N₄ with 4.3 F and 4.3 NH per nm²; the site: 1; the bond: to *N (a back bond); the atom's end groups: F₂; the atom's bonds to the solid: 2; the earlier steps: 1 × HF)", "what_changes": "the etchant", "here": "HCl"}, {"series": "A molecule breaks one of a surface atom's bonds (the etchant: HCl; the proton's relay: none; the atom's end groups: F₂; the atom's bonds to the solid: 2; the earlier steps: 1 × HF; the kind of bond: one to the solid)", "what_changes": "the surface and its site, and where an atom has unlike bonds the one that breaks", "here": "amorphous Si₃N₄ with 4.3 F and 4.3 NH per nm²; site 1; (*N)₂SiF₂; bond to *N (a back bond)"}, {"series": "A molecule breaks one of a surface atom's bonds (the etchant: HCl; the proton's relay: none; the surface: amorphous Si₃N₄ with 4.3 F and 4.3 NH per nm²; the site: 1; the atom's end groups at first: F; the kind of bond: one to the solid; the earlier steps' gas: HF)", "what_changes": "the number of earlier steps on that atom", "here": "1, (*N)₂SiF₂, bond to *N (a back bond)"}], "method": {"slab": "The slab was cut from a glass that learned NEP potentials quenched from the melt, and that r²SCAN+rVV10 relaxed to zero stress. Its lower part is held, and the cut bonds there are capped with H. The learned PET-MAD-S 1.6 annealed both the glass and the slab's top, and r²SCAN+rVV10 then chose among several forms. For this record DFT relaxed all but the 39 held atoms of the slab's 97 (Si₃₁N₄₁H₁₉F₆), in a periodic cell of 10.73 by 10.87 Å at 87° (1.16 nm²) that is 25 Å high. The cell's sides and the held atoms' places were set beforehand, with our DFT code, another plane-wave PAW code.", "dft": "Plane-wave PAW DFT in VASP 6.6.1, with a cutoff of 500 eV, the Γ point alone, Gaussian smearing of 0.01 eV and a dipole correction. Each gas is one molecule in a box, at the same cutoff. The PAW datasets are VASP's Cl_h, F_GW_new, H_GW, N_GW_new and Si, whose projectors are applied in real space on slabs. Structures were converged on r²SCAN+rVV10's own forces, to 0.03 eV/Å unless a doubt says otherwise, by our optimiser, in which a learned potential only chooses the next point. Each energy is then a single point from a fresh start, with its total moment held at a whole number. Where a closed shell on a slab had orbitals that polarise easily, or a narrow gap, a start with opposed moments was tried too, and a triplet if that won, if the gap was narrow or, in r²SCAN+rVV10, if one atom had filled and empty levels close together. A molecule with a small gap was tried at other total moments. Other methods began from r²SCAN+rVV10's moments, and on a slab kept an open shell's total. The lowest state is given, and that search can miss a lower one. The values in HSE06-D3(BJ), rev-vdW-DF2 and RPBE are such single points on r²SCAN+rVV10's structures, and not those methods' own minima or saddles. RPBE has no dispersion term, so can put a state that dispersion binds, as it does a large adsorbed molecule, far too high. Short launches in RPBE start each run, seed its spins, and print the charges of r²SCAN+rVV10's orbitals, which they then hold still. Their energies and forces, of which VASP can warn, aren't used. HSE06's exact exchange is on VASP's coarser grid (PRECFOCK = Fast), which by an estimate puts about 1% of such cases off by 0.02 to 0.05 eV, or over 10% of a small value.", "search": "Paths were searched with the potential PET-MAD (PET-MAD-S 1.6, learned from r²SCAN without spin), with D3(BJ) added. From 2 choices of reacting atoms it relaxed 112 poses with the bonds half made, tried to climb from 16 of them to saddles, and drove the bonds from 10 other starts, and found 12 paths, repeats included. 5 of the lowest paths were then tried in DFT. The record gives one that runs downhill from the gas if there is one, and otherwise the lowest, preferring those without side reactions. Each saddle has a negative curvature in DFT, and was followed down on both sides. A lower path, or another reaction altogether, may exist. Any barrier between the gas and the path's start wasn't searched for in DFT. Beside those counts, a second search from 37 new starts, with another learned potential, offered DFT two further paths. The path that is given came from it. The lowest product was also sought by a second search, from new starts.", "zero_point_terms": "They are harmonic, from the vibrations of 9 atoms at and around the reacting bonds, with all the others held. DFT's are from central differences of 0.03 Å, which soften the turning of an X–H, so that a free H₂'s or HF's reads up to about 200i cm⁻¹. "}, "known_errors": ["Where 17 saddles from the same search were set against experiments, mostly for small molecules on silicon and metals, r²SCAN+rVV10's energy from the gas was off by 0.38 eV on average (70% of their mean size), and too low in 16. Against seven measured activation energies of eliminations from silanes, halodisilanes and germanes in the gas, r²SCAN+rVV10 with zero-point terms was off by 0.18 eV on average (8%), and missed our mark on the changes between like reactions (0.28 eV off, or about 100% of their mean size). On those molecules ωB97M-V (7%) and CCSD(T) (5%) met our marks. The highest step of one atom's removal didn't predict the measured activation energies of eight whole etches of Si and SiO₂, and missed our mark. Three of those, all by halogens or their atoms, had a stage for which no path to a stable product was found, and the other five were off by 0.8 eV on average (about 80%). These checks, and any counts of repeated searches, are from calculations in our DFT code, another code. The quickest 26 of 28 steps that were searched afresh in both codes had the same sort of outcome, though in one a search found only a part of the path. Their r²SCAN+rVV10 barriers and other energies differed by a mean 0.018 eV (under 2%), and by at most 0.05 eV but for two reaction energies (0.13 and 0.28 eV), whose searches probably found different products. The other 2 weren't compared.", "In a random 44 steps with a whole barrier, a harder search from another seed moved that by a mean 0.04 eV (3%), and lowered no highest saddle by over 0.05 eV, but in two it found only a barrier 0.3 or 0.5 eV (5 or 48%) higher. Of eight with a partial or stray path, it lowered one by 1.05 eV (75% of those barriers' mean). Of 11 with no barrier, it gave a saddle in one. ", "Energies are electronic ones, extrapolated to no smearing, with no zero-point, thermal or entropy terms and no spin–orbit coupling. They hold for this slab and coverage, and the slab's size wasn't varied for this case.", "A surface that earlier steps prepared may not be in its lowest form. "], "doubts": ["This is one patch of 1.2 nm² of one glass, whose sites differ from each other and from other patches'. Its top has tetrahedra that share an edge, which may be unusually reactive."], "reacting_bonds": {"mechanism_searched": "The reacting Si atom gains Cl, and the N atom from which it parts gains H.", "site_and_mechanism": "directly", "bonds_to_form": ["Si71–Cl98", "N70–H99"], "bonds_to_break": ["Cl98–H99", "Si71–N70"]}, "outcome": "Two saddles were found on the path.", "values": [{"quantity": "barrier", "definition": "The energy of saddle 1 less that of the path's start. It's the path's largest rise from a minimum to a later saddle.", "eV": {"r²SCAN+rVV10": 1.05, "HSE06-D3(BJ)": 1.1, "rev-vdW-DF2": 1.03, "RPBE": 1.13}, "agreement": "The slab's 3 methods with dispersion span 0.07 eV, or 7% of r²SCAN+rVV10's value.", "zero_point_term_to_add_eV": {"r²SCAN+rVV10": 0.03}}, {"quantity": "saddle's energy from the gas", "definition": "The energy of saddle 1 less that of the reactants apart. It's negative where the saddle lies below the gas's level.", "eV": {"r²SCAN+rVV10": 0.72, "HSE06-D3(BJ)": 0.75, "rev-vdW-DF2": 0.72, "RPBE": 1.16}, "agreement": "The slab's 3 methods with dispersion agree on the sign, and span 0.03 eV, or 4% of r²SCAN+rVV10's value. RPBE, without dispersion, has the same sign as r²SCAN+rVV10.", "zero_point_term_to_add_eV": {"r²SCAN+rVV10": 0.08}}, {"quantity": "reverse barrier", "definition": "The energy of saddle 1 less that of the path's end. It's the largest such rise on the way back from the path's end.", "eV": {"r²SCAN+rVV10": 1.03, "HSE06-D3(BJ)": 1.02, "rev-vdW-DF2": 0.94, "RPBE": 1.05}, "agreement": "The slab's 3 methods with dispersion span 0.09 eV, or 9% of r²SCAN+rVV10's value.", "zero_point_term_to_add_eV": {"r²SCAN+rVV10": -0.07}}, {"quantity": "adsorption energy", "definition": "The energy of the path's start less that of the reactants apart. It's negative where the gas binds, before it reacts. Only places near the reacting sites were searched.", "eV": {"r²SCAN+rVV10": -0.33, "HSE06-D3(BJ)": -0.34, "rev-vdW-DF2": -0.31, "RPBE": 0.03}, "agreement": "The slab's 3 methods with dispersion agree on the sign, and span 0.03 eV, or 9% of r²SCAN+rVV10's value.", "zero_point_term_to_add_eV": {"r²SCAN+rVV10": 0.05}}, {"quantity": "reaction energy", "definition": "The energy of the path's end less that of the reactants apart. It's negative where the step releases energy. The product is the minimum in which this path ends, and may not be the lowest.", "eV": {"r²SCAN+rVV10": -0.31, "HSE06-D3(BJ)": -0.27, "rev-vdW-DF2": -0.22, "RPBE": 0.11}, "agreement": "The slab's 3 methods with dispersion agree on the sign, and span 0.09 eV, or 29% of r²SCAN+rVV10's value. RPBE, without dispersion, has the opposite sign to r²SCAN+rVV10.", "zero_point_term_to_add_eV": {"r²SCAN+rVV10": 0.15}}, {"quantity": "reaction energy to the lowest product found", "definition": "The same equation's energy, to the lowest product of a separate search over sites and conformers, which a learned potential proposed and DFT relaxed. No path to that product was calculated. This case's series take this value. Its route or site: directly. In it N66 is bonded to H99, Si63 and Si51; Si71 is bonded to F95, F96, N70 and Cl98; Cl98 is bonded to Si71; H99 is bonded to N66.", "eV": {"r²SCAN+rVV10": -0.98, "HSE06-D3(BJ)": -0.99, "rev-vdW-DF2": -0.88, "RPBE": -0.72}, "agreement": "The slab's 3 methods with dispersion agree on the sign, and span 0.11 eV, or 11% of r²SCAN+rVV10's value. RPBE, without dispersion, has the same sign as r²SCAN+rVV10."}], "rate_constants": {"about": "log₁₀ of rates in s⁻¹ over one saddle at one site, by harmonic transition-state theory. Each takes its method's energies, and r²SCAN+rVV10's quantum vibrations of the atoms that the zero-point terms cover, with those under 50 cm⁻¹ raised to that. The spread is that of the methods with dispersion. It isn't the whole error, since tunnelling, other paths, anharmonic motion and the other atoms' entropy are left out. None is given where a barrier is too low for the theory, or from a molecule that the method binds by under 3kT. They haven't been checked against measurements, and aren't rates of growth or etching.", "tables": [{"of": "From the gas over saddle 1. It's for a free site and an ideal gas at 1 Torr, and holds while adsorbed molecules mostly desorb again. None is given where they would mostly fill the site.", "rates": [{"celsius": 25, "log10_per_second": {"r²SCAN+rVV10": -11.0, "HSE06-D3(BJ)": -11.6, "rev-vdW-DF2": -11.0, "RPBE": -18.4}, "spread_in_decades": 0.6}, {"celsius": 250, "log10_per_second": {"r²SCAN+rVV10": -5.3, "HSE06-D3(BJ)": -5.7, "rev-vdW-DF2": -5.3, "RPBE": -9.6}, "spread_in_decades": 0.4}, {"celsius": 600, "log10_per_second": {"r²SCAN+rVV10": -2.2, "HSE06-D3(BJ)": -2.4, "rev-vdW-DF2": -2.3, "RPBE": -4.8}, "spread_in_decades": 0.2}]}, {"of": "From the path's start over saddle 1. The molecule can desorb instead, so this doesn't rank gases by how readily they react.", "rates": [{"celsius": 25, "log10_per_second": {"r²SCAN+rVV10": -6.4, "HSE06-D3(BJ)": -7.2, "rev-vdW-DF2": -6.1, "RPBE": null}, "spread_in_decades": 1.1}, {"celsius": 250, "log10_per_second": {"r²SCAN+rVV10": 1.4, "HSE06-D3(BJ)": 1.0, "rev-vdW-DF2": 1.6, "RPBE": null}, "spread_in_decades": 0.6}, {"celsius": 600, "log10_per_second": {"r²SCAN+rVV10": 5.5, "HSE06-D3(BJ)": 5.2, "rev-vdW-DF2": 5.6, "RPBE": null}, "spread_in_decades": 0.4}]}, {"of": "Backwards from the path's end over saddle 1.", "rates": [{"celsius": 25, "log10_per_second": {"r²SCAN+rVV10": -3.9, "HSE06-D3(BJ)": -3.7, "rev-vdW-DF2": -2.3, "RPBE": -4.2}, "spread_in_decades": 1.6}, {"celsius": 250, "log10_per_second": {"r²SCAN+rVV10": 3.1, "HSE06-D3(BJ)": 3.2, "rev-vdW-DF2": 4.0, "RPBE": 3.0}, "spread_in_decades": 0.9}, {"celsius": 600, "log10_per_second": {"r²SCAN+rVV10": 6.9, "HSE06-D3(BJ)": 6.9, "rev-vdW-DF2": 7.4, "RPBE": 6.8}, "spread_in_decades": 0.5}]}]}, "states": {"about": "All of these are r²SCAN+rVV10's, unless a key names another method. An atom's number is its place in the cell, and a bonded neighbour is any atom within about 1.3 times the sum of the covalent radii, which at a saddle can be a mere contact. Energies count from the surface before the step, with any arriving gas far away. An imaginary wavenumber is from DFT's curvature along a direction that the optimiser's model gave, so its size is roughly a lower limit. Stiff vibrations are the harmonic ones above 1300 cm⁻¹, of the atoms around the reacting bonds alone. A slab's gap and edges are those of the whole thin slab at its k-points, surface states and underside included, so they aren't the material's own. Where a molecule has no bound empty level, its LUMO is a state of its box. The dipole is the whole cell's, and is positive where its positive end is on top. Bader's charges are from VASP's smooth valence density, in basins that critic2 found, and in tests lay up to 0.23 e from those of our DFT code (about 6% of Si's, and 10% of H's). ", "in_order": [{"state": "the surface before the step", "is": "a minimum", "lengths_Å": {"Si71–N70": 1.72}, "bonded_neighbours_Å": {"N70": "Si71 1.72, Si69 1.74, Si60 1.77", "Si71": "F95 1.58, F96 1.58, N70 1.72, N66 1.74"}, "bader_charges_e": {"N70": -2.31, "Si71": 3.19}, "gap_eV": {"r²SCAN+rVV10": 4.18, "HSE06-D3(BJ)": 5.04}, "band_edges_from_the_vacuum_eV": {"r²SCAN+rVV10": {"highest_filled": -6.28, "lowest_empty": -2.1}, "HSE06-D3(BJ)": {"highest_filled": -6.97, "lowest_empty": -1.93}}, "dipole_e_Å": -0.65}, {"state": "the arriving gas", "is": "a molecule of HCl", "lengths_Å": {"Cl98–H99": 1.28}, "stiff_vibrations_per_cm": [2979], "bonded_neighbours_Å": {"Cl98": "H99 1.28", "H99": "Cl98 1.28"}, "bader_charges_e": {"Cl98": -0.3, "H99": 0.3}, "homo_lumo_gap_eV": {"r²SCAN+rVV10": 7.79, "HSE06-D3(BJ)": 8.3}}, {"state": "the path's start", "is": "a minimum", "energy_eV": -0.33, "lengths_Å": {"Si71–Cl98": 4.07, "N70–H99": 1.95, "Cl98–H99": 1.31, "Si71–N70": 1.74}, "stiff_vibrations_per_cm": [2512], "bonded_neighbours_Å": {"N70": "Si71 1.74, Si69 1.76, Si60 1.79", "Si71": "F96 1.58, F95 1.58, N66 1.73, N70 1.74", "Cl98": "H99 1.31", "H99": "Cl98 1.31"}, "bader_charges_e": {"N70": -2.29, "Si71": 3.19, "Cl98": -0.39, "H99": 0.35, "sum over the atoms from the gas": -0.04}, "gap_eV": {"r²SCAN+rVV10": 4.19, "HSE06-D3(BJ)": 5.04}, "dipole_e_Å": -0.85}, {"state": "saddle 1", "is": "a saddle", "energy_eV": 0.72, "lengths_Å": {"Si71–Cl98": 2.66, "N70–H99": 1.11, "Cl98–H99": 1.81, "Si71–N70": 1.86}, "angles_deg": {"H99–Cl98–Si71": 54, "N70–Si71–Cl98": 72, "Cl98–H99–N70": 139, "Si71–N70–H99": 89}, "stiff_vibrations_per_cm": [2181], "bonded_neighbours_Å": {"N70": "H99 1.11, Si69 1.81, Si60 1.83, Si71 1.86", "Si71": "F96 1.58, F95 1.58, N66 1.78, N70 1.86, Cl98 2.66", "Cl98": "Si71 2.66", "H99": "N70 1.11"}, "bader_charges_e": {"N70": -2.15, "Si71": 3.16, "Cl98": -0.71, "H99": 0.52, "sum over the atoms from the gas": -0.19}, "gap_eV": {"r²SCAN+rVV10": 4.03, "HSE06-D3(BJ)": 4.83}, "dipole_e_Å": -1.34}, {"state": "intermediate 1", "is": "a minimum", "energy_eV": 0.52, "lengths_Å": {"Si71–Cl98": 2.21, "N70–H99": 1.03, "Cl98–H99": 2.26, "Si71–N70": 1.99}}, {"state": "saddle 2", "is": "a saddle", "energy_eV": 0.65, "lengths_Å": {"Si71–Cl98": 2.17, "N70–H99": 1.03, "Cl98–H99": 2.14, "Si71–N70": 2.22}, "angles_deg": {"H99–Cl98–Si71": 70, "N70–Si71–Cl98": 79, "Cl98–H99–N70": 119, "Si71–N70–H99": 91}, "stiff_vibrations_per_cm": [3302], "bonded_neighbours_Å": {"N70": "H99 1.03, Si69 1.80, Si60 1.81, Si71 2.22", "Si71": "F96 1.60, F95 1.61, N66 1.81, N70 2.22, Cl98 2.17", "Cl98": "Si71 2.17", "H99": "N70 1.03"}, "bader_charges_e": {"N70": -2.01, "Si71": 3.09, "Cl98": -0.72, "H99": 0.49, "sum over the atoms from the gas": -0.23}, "gap_eV": {"r²SCAN+rVV10": 3.87, "HSE06-D3(BJ)": 4.76}, "dipole_e_Å": -0.87}, {"state": "the path's end", "is": "a minimum", "energy_eV": -0.31, "lengths_Å": {"Si71–Cl98": 2.04, "N70–H99": 1.01, "Cl98–H99": 2.42, "Si71–N70": 3.5}, "stiff_vibrations_per_cm": [3565], "bonded_neighbours_Å": {"N70": "H99 1.01, Si69 1.70, Si60 1.74", "Si71": "F96 1.58, F95 1.58, N66 1.72, Cl98 2.04", "Cl98": "Si71 2.04", "H99": "N70 1.01"}, "bader_charges_e": {"N70": -2.02, "Si71": 3.15, "Cl98": -0.74, "H99": 0.48, "sum over the atoms from the gas": -0.26}, "gap_eV": {"r²SCAN+rVV10": 4.2, "HSE06-D3(BJ)": 5.05}, "dipole_e_Å": -0.52}]}, "structures": {"about": "Positions in Å of the reacting groups and the atoms that hold them, with the vacuum along +z. The minima and saddles are r²SCAN+rVV10's. The slab is periodic in its plane, so two bonded atoms may be printed a cell apart.", "the path's start": "Si60 4.51 10.65 12.21; N66 2.89 13.51 12.62; Si69 2.20 9.42 12.90; N70 3.24 10.73 13.45; Si71 2.80 12.35 13.91; F95 3.85 12.76 15.02; F96 1.39 12.38 14.62; Cl98 4.98 9.56 15.90; H99 4.16 10.14 15.06", "saddle 1": "Si60 4.57 10.66 12.16; N66 2.88 13.47 12.60; Si69 2.20 9.42 12.85; N70 3.27 10.74 13.45; Si71 2.85 12.45 14.06; F95 4.12 13.04 14.80; F96 1.40 12.74 14.60; Cl98 2.97 10.84 16.18; H99 3.50 10.44 14.49", "saddle 2": "Si60 4.55 10.65 12.18; N66 2.85 13.46 12.60; Si69 2.21 9.40 12.85; N70 3.28 10.71 13.46; Si71 2.94 12.76 14.27; F95 3.91 13.94 14.78; F96 1.39 12.87 14.62; Cl98 3.47 11.68 16.08; H99 3.64 10.40 14.37", "the path's end": "Si60 4.48 10.63 12.25; N66 3.01 13.79 12.81; Si69 2.19 9.30 12.91; N70 3.25 10.51 13.47; Si71 3.28 13.85 14.51; F95 3.96 15.22 14.93; F96 1.90 13.67 15.25; Cl98 4.54 12.52 15.41; H99 3.45 10.58 14.46"}, "run_times": ["search for the lowest product with the learned potential PET-MAD and D3(BJ), 2 runs (97 to 99 atoms): 396 to 469 s each on 16 vCPUs (AMD EPYC).", "r²SCAN+rVV10 relaxation in VASP, with the learned potential PET-MAD choosing the steps, 2 runs (95 to 97 atoms): 328 to 342 s each on 16 vCPUs (AMD EPYC).", "r²SCAN+rVV10 single point in VASP, after a rough start in RPBE, 14 runs (95 to 99 atoms): 138 to 576 s each on 32 vCPUs (AMD EPYC, Intel Xeon).", "r²SCAN+rVV10 relaxation of a molecule in VASP, with the learned potential PET-MAD choosing the steps, 2 runs (2 atoms): 57 to 112 s each on 8 vCPUs (AMD EPYC).", "r²SCAN+rVV10 single point of a molecule in VASP, after a rough start in RPBE, 2 runs (2 atoms): 91 to 94 s each on 8 vCPUs (AMD EPYC).", "relaxations with the learned potential PET-MAD and D3(BJ) (97 atoms): 327 s on 8 vCPUs (AMD EPYC).", "search for the step's paths with the learned potential PET-MAD and D3(BJ) (99 atoms): 2,428 s on 16 vCPUs (AMD EPYC).", "starts for a second search with the learned potential PET-MAD and D3(BJ) (99 atoms): 564 s on 8 vCPUs (AMD EPYC).", "searches for saddles and their ends with a learned potential, and not DFT (99 atoms): 50 s on one shared H100.", "single points on a second search's paths with the learned potential PET-MAD and D3(BJ) (99 atoms): 69 s on 4 vCPUs (Intel Xeon).", "r²SCAN+rVV10 relaxation in VASP, with the learned potential PET-MAD choosing the steps, 7 runs (97 to 99 atoms): 179 to 558 s each on 32 vCPUs (AMD EPYC, Intel Xeon).", "r²SCAN+rVV10 search for saddles and their ends in VASP, with the learned potential PET-MAD choosing the steps (99 atoms): 6,244 s on 32 vCPUs (AMD EPYC).", "first guesses at the step's saddles with the learned potential PET-MAD and D3(BJ) (99 atoms): 513 s on 16 vCPUs (AMD EPYC).", "relaxations with a learned potential, and not DFT (99 atoms): 38 s on one shared H100.", "checks of the proposed structures with the learned potential PET-MAD and D3(BJ) (99 atoms): 31 s on 8 vCPUs (AMD EPYC).", "rev-vdW-DF2 single point in VASP, after a rough start in RPBE, 6 runs (97 to 99 atoms): 118 to 189 s each on 16 vCPUs (AMD EPYC, Intel Xeon).", "RPBE single point in VASP, after a rough start in RPBE, 6 runs (97 to 99 atoms): 85 to 144 s each on 16 vCPUs (AMD EPYC, Intel Xeon).", "HSE06-D3(BJ) single point in VASP, after a rough start in RPBE, 6 runs (97 to 99 atoms): 155 to 300 s each on 32 vCPUs (AMD EPYC, Intel Xeon).", "rev-vdW-DF2 single point of a molecule in VASP, after a rough start in RPBE (2 atoms): 48 s on 8 vCPUs (AMD EPYC).", "RPBE single point of a molecule in VASP, after a rough start in RPBE (2 atoms): 26 s on 8 vCPUs (AMD EPYC).", "HSE06-D3(BJ) single point of a molecule in VASP, after a rough start in RPBE (2 atoms): 37 s on 8 vCPUs (AMD EPYC).", "r²SCAN+rVV10 force constants by finite differences in VASP, 5 runs (97 to 99 atoms): 1,908 to 2,699 s each on 32 vCPUs (AMD EPYC, Intel Xeon).", "r²SCAN+rVV10 force constants by finite differences in VASP (2 atoms): 359 s on 8 vCPUs (AMD EPYC)."]}